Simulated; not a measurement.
{"series": "Wet etching of GeH₂(SiH₃)–SiH₃, with no further water molecules", "what_changes": "the etchant", "about": "These values are gathered from the members' own records, and the series may have further members that aren't given here. A pair of members is compared in the methods that have both. The methods disagree on it if two put it in opposite orders, each by more than any stated margin, and it's otherwise too close to tell if one is within that margin. Signs are counted likewise. A percentage is null where the mean size is within the margin. Agreement between methods doesn't show that they're right.", "quantities": [{"quantity": "the free-energy barrier at 25 °C, in kJ/mol, as the largest rise from the separate reactants, their complex or an intermediate", "methods_and_checks": ["Each cluster is a free molecule, whose name gives the bond that breaks after a dash, or as atoms 1 and 2 of its SMILES, and one step's rate isn't a film's etch rate. The functionals' values are def2-TZVPD single points by PySCF 2.15.1, in SMD water unless another continuum is named, on B3LYP-D4's structures, which a learned potential proposed, and with B3LYP-D4's vibrations. Any CCSD(T) is Psi4 1.11's DLPNO, with MP2's correction to the basis limit and ωB97M-V's solvation. The separate reactants are the cluster alone, and the etchant with its waters, each at 1 mol/L but for water, which is pure. Every method's barrier is along the path whose top is the lowest found by ωB97M-V, though it may start from a minimum beside that path, and every method's highest free energy is on that same path, which needn't be the lowest by the other methods. These calculations missed their check against measurements. ωB97M-V's barriers are 13 kJ/mol (17%) off on average for molecules in water, and order 49 of 53 clearly different pairs rightly, but its differences are about as far off as the measured ones are large. Against films' etch rates it's 27 kJ/mol (30%) off for Si, Ge and their compounds, and 44 (54%) too low for metals' oxides. It orders only 24 of 35 clear pairs of films rightly, and wrongly makes nitride faster than silica in dilute HF, and Ge slower than Si in H₂O₂.", {"for": ["OH⁻", "F⁻", "HF₂⁻", "HO₂⁻, as an oxidant"], "about": "The continuum alone hydrates a small ion too weakly, so with few waters the separate reactants lie too high, by tens of kJ/mol where there are none, and the levels above them are too low. The barrier can still be much higher, with so little water to carry a proton or hydrate the group that leaves."}, {"for": ["OH⁻"], "about": "Water's own path also runs in such a bath, so a barrier above water's doesn't mean that this etchant slows the step."}, {"for": ["H₂O₂, as an oxidant", "HO₂⁻, as an oxidant"], "about": "In our oxidations by peroxides, ωB97M-V is on average 14 kJ/mol (about 12% of the barrier) above CCSD(T) at 100 highest saddles whose O–O is over 1.7 Å, by up to 49, but on average level with it at 292 shorter ones. So a barrier with a long O–O is probably too high, and its choice between two mechanisms with unlike O–O lengths is unreliable."}, {"for": ["H₂O₂, as an oxidant", "HO₂⁻, as an oxidant"], "about": "The products' complex is the lowest oxidised form that was found, which may lie further steps beyond the last saddle."}], "members": [{"member": "water", "note": "Direct.", "ωB97M-V": 214.6, "PBE0-D3(BJ)": 209.9, "r²SCAN-D4": 210.3, "LC-ωPBE-D3(BJ)": 232.1, "CCSD(T)": 230.1, "ωB97M-V in C-PCM": 219.3}, {"member": "OH⁻", "note": "Direct.", "ωB97M-V": 77.8, "PBE0-D3(BJ)": 71.9, "r²SCAN-D4": 68.8, "LC-ωPBE-D3(BJ)": 86.6, "CCSD(T)": 83.4, "ωB97M-V in C-PCM": 54.1}, {"member": "HF", "note": "Direct.", "ωB97M-V": 195.7, "PBE0-D3(BJ)": 197.4, "r²SCAN-D4": 185.2, "LC-ωPBE-D3(BJ)": 200.2, "CCSD(T)": 210.1, "ωB97M-V in C-PCM": 205.4}, {"member": "F⁻", "note": "Direct. Its record lists a doubt.", "ωB97M-V": 94.7, "PBE0-D3(BJ)": 104.0, "r²SCAN-D4": 96.5, "LC-ωPBE-D3(BJ)": 120.0, "CCSD(T)": 102.6, "ωB97M-V in C-PCM": 97.2}, {"member": "HF₂⁻", "note": "Direct.", "ωB97M-V": 139.0, "PBE0-D3(BJ)": 146.2, "r²SCAN-D4": 137.7, "LC-ωPBE-D3(BJ)": 154.5, "CCSD(T)": 155.7, "ωB97M-V in C-PCM": 142.7}, {"member": "H₂O₂, as an oxidant", "note": "Oxidation in one step. Its record lists a doubt.", "ωB97M-V": 159.0, "LC-ωPBE-D3(BJ)": 172.5, "ωB97M-V in C-PCM": 169.0}, {"member": "HO₂⁻, as an oxidant", "note": "Oxidation in several steps.", "ωB97M-V": 35.1, "PBE0-D3(BJ)": 30.2, "r²SCAN-D4": 25.2, "LC-ωPBE-D3(BJ)": 43.8, "CCSD(T)": 29.8, "ωB97M-V in C-PCM": 38.1}]}, {"quantity": "the path's highest free energy above the separate reactants at 25 °C, in kJ/mol", "methods_and_checks": ["Each cluster is a free molecule, whose name gives the bond that breaks after a dash, or as atoms 1 and 2 of its SMILES, and one step's rate isn't a film's etch rate. The functionals' values are def2-TZVPD single points by PySCF 2.15.1, in SMD water unless another continuum is named, on B3LYP-D4's structures, which a learned potential proposed, and with B3LYP-D4's vibrations. Any CCSD(T) is Psi4 1.11's DLPNO, with MP2's correction to the basis limit and ωB97M-V's solvation. The separate reactants are the cluster alone, and the etchant with its waters, each at 1 mol/L but for water, which is pure. Every method's barrier is along the path whose top is the lowest found by ωB97M-V, though it may start from a minimum beside that path, and every method's highest free energy is on that same path, which needn't be the lowest by the other methods. These calculations missed their check against measurements. ωB97M-V's barriers are 13 kJ/mol (17%) off on average for molecules in water, and order 49 of 53 clearly different pairs rightly, but its differences are about as far off as the measured ones are large. Against films' etch rates it's 27 kJ/mol (30%) off for Si, Ge and their compounds, and 44 (54%) too low for metals' oxides. It orders only 24 of 35 clear pairs of films rightly, and wrongly makes nitride faster than silica in dilute HF, and Ge slower than Si in H₂O₂.", {"for": ["OH⁻", "F⁻", "HF₂⁻", "HO₂⁻, as an oxidant"], "about": "The continuum alone hydrates a small ion too weakly, so with few waters the separate reactants lie too high, by tens of kJ/mol where there are none, and the levels above them are too low. The barrier can still be much higher, with so little water to carry a proton or hydrate the group that leaves."}, {"for": ["OH⁻"], "about": "Water's own path also runs in such a bath, so a barrier above water's doesn't mean that this etchant slows the step."}, {"for": ["H₂O₂, as an oxidant", "HO₂⁻, as an oxidant"], "about": "In our oxidations by peroxides, ωB97M-V is on average 14 kJ/mol (about 12% of the barrier) above CCSD(T) at 100 highest saddles whose O–O is over 1.7 Å, by up to 49, but on average level with it at 292 shorter ones. So a barrier with a long O–O is probably too high, and its choice between two mechanisms with unlike O–O lengths is unreliable."}, {"for": ["H₂O₂, as an oxidant", "HO₂⁻, as an oxidant"], "about": "The products' complex is the lowest oxidised form that was found, which may lie further steps beyond the last saddle."}], "members": [{"member": "water", "ωB97M-V": 214.6, "PBE0-D3(BJ)": 209.9, "r²SCAN-D4": 210.3, "LC-ωPBE-D3(BJ)": 232.1, "CCSD(T)": 230.1, "ωB97M-V in C-PCM": 219.3}, {"member": "OH⁻", "ωB97M-V": 77.8, "PBE0-D3(BJ)": 71.9, "r²SCAN-D4": 68.8, "LC-ωPBE-D3(BJ)": 86.6, "CCSD(T)": 83.4, "ωB97M-V in C-PCM": 54.1}, {"member": "HF", "ωB97M-V": 195.7, "PBE0-D3(BJ)": 197.4, "r²SCAN-D4": 185.2, "LC-ωPBE-D3(BJ)": 200.2, "CCSD(T)": 210.1, "ωB97M-V in C-PCM": 205.4}, {"member": "F⁻", "ωB97M-V": 94.7, "PBE0-D3(BJ)": 104.0, "r²SCAN-D4": 96.5, "LC-ωPBE-D3(BJ)": 120.0, "CCSD(T)": 102.6, "ωB97M-V in C-PCM": 97.2}, {"member": "HF₂⁻", "ωB97M-V": 139.0, "PBE0-D3(BJ)": 146.2, "r²SCAN-D4": 137.7, "LC-ωPBE-D3(BJ)": 154.5, "CCSD(T)": 155.7, "ωB97M-V in C-PCM": 142.7}, {"member": "H₂O₂, as an oxidant", "ωB97M-V": 159.0, "LC-ωPBE-D3(BJ)": 172.5, "ωB97M-V in C-PCM": 169.0}, {"member": "HO₂⁻, as an oxidant", "ωB97M-V": 27.0, "PBE0-D3(BJ)": 30.2, "r²SCAN-D4": 25.2, "LC-ωPBE-D3(BJ)": 36.7, "CCSD(T)": 29.8, "ωB97M-V in C-PCM": 29.6}]}, {"quantity": "the free energy of the whole reaction with the neutral reagent, between separate molecules with no explicit water at 25 °C, in kJ/mol", "methods_and_checks": ["Each cluster is a free molecule, whose name gives the bond that breaks after a dash, or as atoms 1 and 2 of its SMILES, and one step's rate isn't a film's etch rate. The functionals' values are def2-TZVPD single points by PySCF 2.15.1, in SMD water unless another continuum is named, on B3LYP-D4's structures, which a learned potential proposed, and with B3LYP-D4's vibrations. Any CCSD(T) is Psi4 1.11's DLPNO, with MP2's correction to the basis limit and ωB97M-V's solvation. The separate reactants are the cluster alone, and the etchant with its waters, each at 1 mol/L but for water, which is pure.", "Against eight measured equilibria, ωB97M-V's net reactions are 28 kJ/mol (109%) too favourable for the four in which HF replaces a borate's OH, and 6 (47%) off on average for the rest.", {"for": ["HF"], "about": "Against the NBS tables (Wagman et al., J. Phys. Chem. Ref. Data 11, Suppl. 2, 1982), ωB97M-V in SMD hydrates a lone HF 14 kJ/mol (43%) too weakly, and a water 4 kJ/mol (16%) too strongly, which by itself makes the side with HF too high."}], "members": [{"member": "water", "ωB97M-V": -3.8, "PBE0-D3(BJ)": 12.1, "r²SCAN-D4": 2.0, "LC-ωPBE-D3(BJ)": 5.4, "CCSD(T)": 4.0, "ωB97M-V in C-PCM": -3.7}, {"member": "HF", "ωB97M-V": -35.2, "PBE0-D3(BJ)": -17.0, "r²SCAN-D4": -30.0, "LC-ωPBE-D3(BJ)": -25.3, "CCSD(T)": -23.0, "ωB97M-V in C-PCM": -32.1}, {"member": "H₂O₂, as an oxidant", "ωB97M-V": -418.4, "PBE0-D3(BJ)": -397.1, "r²SCAN-D4": -407.7, "LC-ωPBE-D3(BJ)": -411.7, "CCSD(T)": -424.4, "ωB97M-V in C-PCM": -416.4}], "agreement": {"margin": 4.0, "all methods": {"on_each_member's_sign": {"agree": 2, "disagree": 0, "too_close_to_tell": 1}, "on_each_pair's_order": {"agree": 3, "disagree": 0}}, "PBE0-D3(BJ) against ωB97M-V": {"on_each_member's_sign": {"agree": 2, "disagree": 0, "too_close_to_tell": 1}, "on_each_pair's_order": {"agree": 3, "disagree": 0}, "mean_difference": 18.5, "mean_absolute_difference_as_percent_of_the_mean_size": 12.1, "mean_absolute_difference_in_changes_between_members_as_percent_of_their_mean_size": 1.3}, "r²SCAN-D4 against ωB97M-V": {"on_each_member's_sign": {"agree": 2, "disagree": 0, "too_close_to_tell": 1}, "on_each_pair's_order": {"agree": 3, "disagree": 0}, "mean_difference": 7.23, "mean_absolute_difference_as_percent_of_the_mean_size": 4.7, "mean_absolute_difference_in_changes_between_members_as_percent_of_their_mean_size": 1.3}, "LC-ωPBE-D3(BJ) against ωB97M-V": {"on_each_member's_sign": {"agree": 2, "disagree": 0, "too_close_to_tell": 1}, "on_each_pair's_order": {"agree": 3, "disagree": 0}, "mean_difference": 8.6, "mean_absolute_difference_as_percent_of_the_mean_size": 5.6, "mean_absolute_difference_in_changes_between_members_as_percent_of_their_mean_size": 0.8}, "CCSD(T) against ωB97M-V": {"on_each_member's_sign": {"agree": 2, "disagree": 0, "too_close_to_tell": 1}, "on_each_pair's_order": {"agree": 3, "disagree": 0}, "mean_difference": 4.67, "mean_absolute_difference_as_percent_of_the_mean_size": 5.7, "mean_absolute_difference_in_changes_between_members_as_percent_of_their_mean_size": 4.4}, "ωB97M-V in C-PCM against ωB97M-V": {"on_each_member's_sign": {"agree": 2, "disagree": 0, "too_close_to_tell": 1}, "on_each_pair's_order": {"agree": 3, "disagree": 0}, "mean_difference": 1.73, "mean_absolute_difference_as_percent_of_the_mean_size": 1.1, "mean_absolute_difference_in_changes_between_members_as_percent_of_their_mean_size": 0.7}}}]}